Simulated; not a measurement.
{"formula": "MoO3", "space_group": "Pna2_1", "property": "point defect", "of": {"defect": "F on O's site", "site": ["O", "4a", 0.2488, 0.271, 0.0362]}, "method": {"name": "HSE06 supercell at one k-point, with the atoms held where r²SCAN left them after a search in PBEsol, and corrected for its size", "program": "VASP 6.6.1, with our DFT code for the band gap and the permittivities, and pydefect 0.10.1 for the correction"}, "notes": ["Only the nearest neighbours are listed, so longer bonds may be left out.", "In such a compound of Mo, HSE06's gap may be too wide as well as too narrow, and the levels' depths err with it.", "The remaining notes are on the crystal's structure and ground state.", "The gap in r²SCAN is typically 20 to 30% too narrow, by our tests."], "caution": "Some of these results are doubtful; see the notes after them.", "values": {"host_band_gap_eV": 3.08, "stable_charges": [1, 0], "further_charges_may_be_stable": true, "transition_levels": [{"charges": "+1/0", "above_valence_band_eV": 2.73, "below_conduction_band_eV": 0.35}]}, "structure": {"cell": {"a": 5.587, "b": 5.423, "c": 7.163}, "sites": [["Mo", "4a", 0.0834, 0.006, 0], ["O", "4a", 0.0083, 0.9309, 0.2479], ["O", "4a", 0.1987, 0.2867, 0.4594], ["O", "4a", 0.2488, 0.271, 0.0362]], "relaxed_in": "r²SCAN", "starting_structure": "a calculated one from the Materials Project"}, "ground_state": {"method": "r²SCAN", "program": "our DFT code", "energy_above_hull_meV_per_atom": 0, "magnetic_order": "none"}, "notes_on_the_results": {"notes": ["Charges from +1 to −1 were calculated, in a supercell of 64 atoms whose images lie 10.6 Å apart. There, at one mean-value k-point, away from Γ, VASP relaxed eleven defect structures with PBEsol, and then, with r²SCAN, the best at each charge that the defect held. A relaxation stops, often at its first step in the second functional, once it is predicted to gain under 4 meV more in the first or 8 meV in the second, and that gain is counted. One that runs out of steps may have up to 50 meV left. The size correction (after Kumagai and Oba) uses a static permittivity of 10 to 125 by axis. Of three sites it is on the one that is lowest at a charge of +1, by 0.00 and 0.11 eV in PBEsol. Its other charges were started only there, and on another site its levels may differ.", "VASP then ran HSE06 on three of the defect's structures and on the perfect cell, with the atoms held. Those are the states that were stable in r²SCAN or might become so, and the hybrid hasn't tested any other charge. The valence-band top is the perfect cell's highest level, moved by r²SCAN's step from its k-point to the true top, and the gap of 3.1 eV is HSE06's by our DFT code.", "As the Fermi level rises through the gap, the defect's charge goes from +1 to 0. (+1/0) lies 2.73 eV above the valence-band top and 0.35 eV below the conduction-band bottom. No negative state was found to be stable in the gap (but no starting structure put a second electron into the first one's distortion).", "Counting from the valence-band top, the study from r²SCAN's energies, in the same gap, has (+1/0) at 2.52 eV. That study's energy at a charge of 0 isn't plain r²SCAN's, whose self-interaction tends to spread a carrier. The trapped electron's energy is taken from its orbital, as calculated in the same structure without that carrier. Not all of that study's levels are settled.", "At a charge of +1, it has 2 Mo at 1.98 to 2.32 Å, where O had 2 Mo at 1.73 to 2.24 Å. At a charge of 0, with one unpaired electron and 60% of the atoms' spin on two Mo, it has 2 Mo at 1.99 to 2.31 Å, where O had 2 Mo at 1.73 to 2.24 Å.", "At a charge of +1, HSE06 leaves a force of 0.7 eV/Å, net of any in the perfect cell, on an atom, so that state might gain up to some tenths of an eV by relaxing. With self-interaction taken out, the study in r²SCAN traps an electron 0.56 eV from the conduction-band bottom, at a charge of 0. Methods can differ by half an eV or more on such a carrier, even on one structure.", "At a charge of −1 the extra electrons spread widely from each of the search's usual starting structures that settled in PBEsol, whose conduction band lies too low. So three distorted starting structures were relaxed again at a k-point where that band lies 0.55 eV higher. None gave a settled structure with those electrons localised in the gap. A DX centre isn't ruled out.", "The remaining notes are on the crystal's structure and ground state.", "The crystal's relaxation began in space group Pc with 16 atoms in the primitive cell, and ended within 0.03 Å of the higher symmetry of space group Pna2_1."], "on_the_method": {"known_error": "Twenty donors' levels were 0.13 eV from measured ones on average, but the eight deeper than 0.1 eV were 0.3 off and the worst 1.2."}}, "run_times": {"this_property": ["Our DFT code, r²SCAN single point (16 atoms, 48 k-points): 7 s on 4 vCPUs (AMD EPYC).", "Our DFT code, HSE06 single point with band energies (16 atoms, 54 k-points, bands at 3 k-points): 83 s on 16 vCPUs (AMD EPYC).", "Our DFT code, r²SCAN single point with band energies (16 atoms, 96 k-points, bands at 4 k-points): 16 s on 4 vCPUs (AMD EPYC).", "Our DFT code, r²SCAN DFPT Γ-point phonons, permittivity and Born charges with their ground state (16 atoms, 72 k-points, further k-points of its own for the field's response): 53 s on 16 vCPUs (AMD EPYC).", "Our DFT code, r²SCAN DFPT Γ-point phonons with their ground state (16 atoms, 280 k-points): 2.0 min on 16 vCPUs (AMD EPYC).", "pydefect, finite-size charge corrections, 15 runs: 2 to 3 s each on 4 vCPUs (AMD EPYC), summing to 44 s.", "Its runs, timed or not, include those on the perfect crystal, and the semilocal search for the defect's structures."]}}